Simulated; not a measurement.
{"material": "amorphous SiO₂/largely crystalline HfO₂ with an oxide layer of 75% Mo and 25% Ge", "family": "dipole layers between amorphous silica and largely crystalline hafnia", "design": {"dopant": "Ge", "codopant": "Mo", "share": 75}, "added_cations_1e14_per_cm2": {"Ge": 1.81, "Mo": 5.44}, "method": "Learned potentials made this structure. NEP89 quenched the two films, and PET-MAD relaxed them, and then, with every mass set to 25 u, melted the middle of the stack at 5000 K, held it at 3200 K for 4.5 ps, cooled it to 1400 K in 9 ps and then to 100 K, and relaxed it. r²SCAN at 500 eV (PAW, Γ point, dipole correction) then relaxed it for up to 12 steps, towards 0.12 eV/Å. Atoms tagged 0 stayed where the potentials put them, and those tagged 2 moved as one body. The undoped stacks' and crystalline oxides' values were calculated beforehand in the DFT code, with the same PAW files. A threshold shift is the vacuum step of a blank, which is the same stack with a layer of HfO₂, less this stack's.", "check_against_measurements": "This method missed its check: for six elements, differences between mean shifts were 0.32 V off, where 0.25 was allowed and predicting no change gives 0.44. That supports a large change's direction, and not its size. The other quantities are unchecked. No measured shift was compared for Ge. No measured shift was compared for Mo.", "limits": "There is no silicon channel, gate metal or fixed charge, and the layer was put at the interface by hand. The potentials have no explicit long-range electrostatics. PET-MAD's energies favour large dipoles more than r²SCAN's do, so it probably exaggerates differences between layers. The slab's free faces can set its gap. The melt's height is fixed by an assumed volume for each oxide, which the added thickness mostly repeats.", "note": "This is one small glass. Its step scatters from glass to glass by 0.6 to 1.2 V, depending on the layer, so only the mean of many is a prediction. A state's shares are as the DFT code divides it among the atoms, and another division would give other shares.", "zero_of_the_shifts": "The blank only adds HfO₂ to HfO₂, which should shift nothing, yet its vacuum step lies 0.26 ± 0.05 V from that of the stack with no layer, for an unknown cause. So the zero of these shifts is unsure by about that much, and those from the blank were mostly more negative than the measured ones. This layer's mean shift is negative from the blank and positive from the stack with no layer, so the calculation doesn't show which way it moves a threshold.", "threshold_shift_of_all_cells_V": {"mean": -0.179, "standard_error": 0.084, "cells": 123, "mean_from_the_stack_with_no_layer": 0.086}, "r2SCAN": {"vacuum_step_hafnia_less_silica_eV": -1.108, "slab_gap_eV": 2.661, "highest_filled_state_shares": {"O": 0.95, "Si": 0.0, "Hf": 0.04, "Ge": 0.0, "Mo": 0.0}, "lowest_empty_state_shares": {"O": 0.37, "Si": 0.0, "Hf": 0.03, "Ge": 0.0, "Mo": 0.6}, "threshold_shift_V": -0.519, "largest_force_left_eV_per_angstrom": 0.08, "dopants": {"Ge": {"effective_coordination_number": 4.94, "oxygen_bond_angstrom": 1.837, "share_of_its_oxygens_on_Si": 0.0, "share_of_its_oxygens_on_Hf": 0.7}, "Mo": {"effective_coordination_number": 3.96, "oxygen_bond_angstrom": 1.79, "share_of_its_oxygens_on_Si": 0.09, "share_of_its_oxygens_on_Hf": 0.39}}, "Si_O_Si_bridges": 47, "oxygens_on_one_Si": 2, "O_O_bonds": 0}, "structure_from_the_learned_potentials": {"cell_angstrom": [10.5, 10.5, 31.0], "elements": "O O O Si O Si Si Si O O O O O O Si O Si Si O O O O O O Si O Si O O Si Si Si O Si O O O Si Si O O O O O O O O Si O O O Si O Si O O O O O O Si O Si O Si O Si O Si O Si O O O O O O O Hf O O O O O O Hf Hf Hf O Hf O Hf O O Hf O O O O O O O O O O Hf O O Hf O O O O Hf O Hf Hf O O O O Hf O Hf O O Hf O O O Hf Hf O O Hf Hf Hf Hf O Hf Hf O O Hf O Ge O O Mo O O O O O Mo Mo O O O O O O Mo Ge O O O O O O O Mo O Mo", "tags": "101000111111111001111000110001010101111100111011101011100000001001110000112112112122122211111222121211211222112211112222212112211111212222212221111111111111111111111111111111", "positions_angstrom": [[5.823, 8.053, 11.673], [4.009, 0.845, 6.024], [1.345, 1.39, 12.096], [4.506, 9.771, 6.139], [3.148, 3.468, 6.491], [2.521, 4.906, 7.087], [2.77, 6.218, 9.625], [9.121, 2.954, 9.534], [6.05, 0.067, 12.525], [9.62, 5.443, 11.202], [8.892, 2.13, 13.0], [10.232, 9.03, 12.964], [1.521, 5.442, 10.267], [8.407, 7.248, 12.448], [5.272, 1.472, 12.35], [4.399, 2.02, 8.384], [7.486, 9.611, 6.33], [3.833, 1.825, 9.911], [3.782, 1.126, 12.908], [2.676, 2.896, 10.354], [8.098, 9.556, 11.372], [7.993, 0.663, 6.189], [10.472, 0.589, 6.573], [8.596, 8.468, 5.916], [6.48, 9.506, 11.42], [6.844, 5.834, 10.813], [9.773, 7.464, 6.472], [3.448, 8.718, 5.427], [9.188, 4.302, 8.601], [2.624, 0.371, 12.002], [3.411, 1.947, 7.086], [8.146, 5.793, 11.807], [0.634, 7.739, 5.582], [1.3, 2.781, 11.228], [2.069, 1.305, 7.744], [2.262, 9.345, 12.413], [1.136, 6.79, 12.541], [9.224, 8.512, 11.829], [0.688, 5.503, 11.638], [7.975, 2.981, 10.714], [2.666, 6.396, 6.379], [0.243, 10.16, 8.969], [10.181, 8.15, 10.573], [5.134, 2.037, 10.839], [1.078, 4.036, 12.261], [9.349, 5.873, 6.399], [5.903, 9.95, 9.978], [1.193, 8.331, 13.145], [1.999, 7.686, 9.334], [8.902, 1.745, 8.467], [3.172, 0.393, 10.443], [9.834, 4.478, 7.112], [4.028, 6.334, 10.654], [7.708, 3.065, 12.328], [0.049, 2.706, 10.227], [1.863, 9.152, 7.268], [10.144, 7.732, 8.048], [6.03, 9.548, 5.557], [9.42, 3.087, 6.307], [0.948, 4.583, 7.261], [9.185, 1.55, 6.867], [3.348, 5.159, 8.445], [5.572, 6.843, 10.612], [7.209, 9.273, 7.893], [2.166, 7.961, 6.153], [6.295, 2.572, 12.968], [0.494, 8.458, 9.214], [7.87, 4.588, 12.856], [1.078, 0.036, 7.629], [4.611, 9.432, 7.736], [5.838, 8.989, 8.691], [5.655, 7.423, 9.079], [3.062, 4.119, 21.62], [4.214, 0.974, 18.109], [1.606, 4.243, 25.52], [5.328, 7.327, 18.262], [1.968, 3.409, 17.681], [4.045, 0.734, 25.57], [2.429, 5.475, 18.198], [0.551, 4.319, 21.934], [1.641, 2.496, 23.563], [8.291, 0.895, 21.231], [1.605, 0.743, 25.517], [6.858, 7.738, 25.521], [1.209, 0.781, 18.554], [5.482, 4.237, 24.047], [0.234, 4.24, 24.045], [8.151, 5.986, 25.145], [4.308, 4.666, 18.15], [9.836, 4.365, 20.259], [0.442, 9.165, 20.039], [4.55, 4.118, 20.17], [1.662, 5.443, 16.35], [4.048, 4.236, 25.571], [5.482, 0.735, 24.048], [9.295, 0.739, 25.573], [5.759, 9.615, 19.972], [1.643, 9.488, 23.562], [0.492, 0.622, 21.823], [9.298, 4.238, 25.57], [10.396, 0.582, 14.958], [1.072, 5.485, 19.721], [9.614, 2.491, 23.755], [2.447, 1.93, 15.946], [8.81, 1.193, 18.262], [8.149, 9.486, 25.146], [9.619, 9.491, 23.757], [4.366, 2.486, 23.757], [9.888, 0.5, 19.917], [5.693, 2.43, 20.039], [6.892, 5.989, 23.561], [9.617, 5.988, 23.751], [2.588, 7.458, 17.908], [4.441, 7.952, 20.123], [5.764, 7.643, 21.7], [2.046, 5.936, 21.5], [8.148, 2.488, 25.147], [4.367, 9.485, 23.754], [6.894, 9.482, 23.564], [6.857, 4.24, 25.517], [1.607, 7.737, 25.514], [7.135, 2.583, 21.462], [1.643, 5.985, 23.558], [7.146, 9.598, 21.414], [0.471, 7.562, 21.876], [4.368, 5.986, 23.754], [0.231, 0.742, 24.047], [5.806, 0.759, 21.945], [9.682, 4.072, 17.964], [3.584, 6.043, 20.071], [1.902, 9.485, 21.45], [1.783, 2.45, 21.421], [9.299, 7.736, 25.567], [0.19, 2.494, 20.153], [0.234, 7.737, 24.042], [5.486, 7.735, 24.047], [2.898, 5.985, 25.143], [2.897, 2.488, 25.146], [4.047, 7.735, 25.571], [4.478, 0.746, 20.25], [2.899, 9.484, 25.145], [6.891, 2.486, 23.564], [6.854, 0.737, 25.517], [7.286, 6.022, 21.495], [0.275, 8.663, 17.103], [9.623, 7.946, 20.675], [3.025, 0.775, 21.696], [8.278, 7.855, 21.939], [6.19, 5.831, 17.832], [7.781, 6.323, 17.64], [3.369, 4.184, 14.79], [8.55, 2.434, 15.875], [0.477, 3.385, 14.874], [3.25, 9.546, 19.888], [8.363, 2.928, 17.874], [2.572, 1.531, 17.741], [9.024, 6.322, 20.161], [5.777, 4.288, 21.916], [8.376, 4.315, 21.783], [8.168, 3.181, 19.718], [3.083, 2.442, 19.732], [5.841, 5.532, 15.959], [9.752, 2.089, 14.638], [1.965, 3.757, 15.838], [1.499, 8.243, 14.7], [5.002, 5.943, 13.243], [2.584, 10.018, 16.727], [6.295, 5.401, 19.748], [6.805, 3.682, 17.558], [3.678, 7.161, 15.37], [8.577, 9.266, 19.942], [1.841, 8.467, 16.536], [3.016, 7.786, 21.699], [4.423, 5.716, 14.817]]}, "structure_after_r2SCAN": {"cell_angstrom": [10.5, 10.5, 31.0], "elements": "O O O Si O Si Si Si O O O O O O Si O Si Si O O O O O O Si O Si O O Si Si Si O Si O O O Si Si O O O O O O O O Si O O O Si O Si O O O O O O Si O Si O Si O Si O Si O Si O O O O O O O Hf O O O O O O Hf Hf Hf O Hf O Hf O O Hf O O O O O O O O O O Hf O O Hf O O O O Hf O Hf Hf O O O O Hf O Hf O O Hf O O O Hf Hf O O Hf Hf Hf Hf O Hf Hf O O Hf O Ge O O Mo O O O O O Mo Mo O O O O O O Mo Ge O O O O O O O Mo O Mo", "tags": "101000111111111001111000110001010101111100111011101011100000001001110000112112112122122211111222121211211222112211112222212112211111212222212221111111111111111111111111111111", "positions_angstrom": [[5.847, 8.018, 11.675], [4.009, 0.845, 6.024], [1.376, 1.399, 12.104], [4.506, 9.771, 6.139], [3.148, 3.468, 6.491], [2.521, 4.906, 7.087], [2.79, 6.219, 9.632], [9.159, 2.948, 9.534], [6.038, 0.024, 12.532], [9.655, 5.447, 11.193], [9.013, 2.171, 13.094], [10.263, 8.992, 13.0], [1.55, 5.442, 10.28], [8.436, 7.227, 12.458], [5.322, 1.46, 12.362], [4.399, 2.02, 8.384], [7.486, 9.611, 6.33], [3.869, 1.825, 9.928], [3.819, 1.152, 12.92], [2.72, 2.902, 10.37], [8.115, 9.537, 11.406], [7.993, 0.663, 6.189], [10.472, 0.589, 6.573], [8.596, 8.468, 5.916], [6.496, 9.477, 11.428], [6.891, 5.824, 10.788], [9.773, 7.464, 6.472], [3.448, 8.718, 5.427], [9.188, 4.302, 8.601], [2.659, 0.381, 12.033], [3.411, 1.947, 7.086], [8.178, 5.78, 11.803], [0.634, 7.739, 5.582], [1.333, 2.784, 11.225], [2.069, 1.305, 7.744], [2.287, 9.366, 12.478], [1.175, 6.788, 12.555], [9.253, 8.498, 11.854], [0.717, 5.507, 11.648], [8.06, 2.947, 10.756], [2.666, 6.396, 6.379], [0.243, 10.16, 8.969], [10.198, 8.156, 10.582], [5.179, 2.031, 10.849], [1.094, 4.032, 12.263], [9.349, 5.873, 6.399], [5.918, 9.931, 9.988], [1.234, 8.318, 13.198], [2.01, 7.683, 9.328], [8.902, 1.745, 8.467], [3.205, 0.395, 10.47], [9.834, 4.478, 7.112], [4.055, 6.312, 10.661], [7.809, 3.038, 12.373], [0.108, 2.708, 10.19], [1.863, 9.152, 7.268], [10.144, 7.732, 8.048], [6.03, 9.548, 5.557], [9.42, 3.087, 6.307], [0.948, 4.583, 7.261], [9.185, 1.55, 6.867], [3.348, 5.159, 8.445], [5.603, 6.818, 10.605], [7.209, 9.273, 7.893], [2.166, 7.961, 6.153], [6.395, 2.513, 12.978], [0.499, 8.459, 9.218], [7.928, 4.577, 12.858], [1.078, 0.036, 7.629], [4.611, 9.432, 7.736], [5.838, 8.989, 8.691], [5.655, 7.423, 9.079], [3.355, 3.896, 21.742], [4.473, 0.732, 18.24], [1.907, 4.012, 25.66], [5.564, 7.121, 18.416], [2.26, 3.195, 17.787], [4.346, 0.502, 25.71], [2.708, 5.266, 18.303], [0.845, 4.096, 22.06], [1.942, 2.265, 23.704], [8.578, 0.677, 21.346], [1.906, 0.511, 25.657], [7.159, 7.506, 25.661], [1.467, 0.57, 18.66], [5.784, 4.006, 24.187], [0.535, 4.008, 24.185], [8.452, 5.755, 25.285], [4.578, 4.436, 18.3], [10.124, 4.138, 20.386], [0.722, 8.935, 20.178], [4.839, 3.903, 20.3], [2.035, 5.206, 16.412], [4.349, 4.004, 25.711], [5.783, 0.504, 24.188], [9.596, 0.507, 25.713], [6.046, 9.385, 20.128], [1.944, 9.256, 23.703], [0.789, 0.394, 21.945], [9.599, 4.006, 25.71], [10.601, 0.49, 14.905], [1.352, 5.263, 19.835], [9.915, 2.259, 23.895], [2.762, 1.729, 16.049], [9.07, 1.01, 18.394], [8.45, 9.254, 25.286], [9.92, 9.26, 23.897], [4.667, 2.254, 23.897], [10.162, 0.272, 20.02], [5.955, 2.205, 20.185], [7.194, 5.757, 23.702], [9.918, 5.757, 23.891], [2.812, 7.229, 17.862], [4.742, 7.717, 20.301], [6.066, 7.407, 21.854], [2.325, 5.708, 21.63], [8.449, 2.256, 25.288], [4.668, 9.253, 23.895], [7.195, 9.251, 23.704], [7.158, 4.008, 25.658], [1.908, 7.505, 25.654], [7.417, 2.36, 21.599], [1.944, 5.753, 23.698], [7.44, 9.377, 21.557], [0.758, 7.324, 22.008], [4.669, 5.754, 23.894], [0.532, 0.51, 24.187], [6.101, 0.534, 22.08], [9.981, 3.878, 18.113], [3.831, 5.841, 20.182], [2.192, 9.256, 21.587], [2.064, 2.222, 21.553], [9.6, 7.505, 25.707], [0.459, 2.264, 20.302], [0.535, 7.506, 24.182], [5.787, 7.504, 24.188], [3.199, 5.754, 25.283], [3.198, 2.256, 25.286], [4.348, 7.504, 25.711], [4.759, 0.509, 20.374], [3.2, 9.253, 25.285], [7.192, 2.255, 23.705], [7.155, 0.505, 25.658], [7.582, 5.786, 21.636], [0.511, 8.546, 17.256], [9.904, 7.722, 20.813], [3.319, 0.554, 21.824], [8.577, 7.633, 22.091], [6.42, 5.633, 17.943], [8.002, 6.129, 17.699], [3.628, 3.971, 14.77], [8.852, 2.306, 16.01], [0.777, 3.225, 14.954], [3.534, 9.294, 20.03], [8.646, 2.752, 18.007], [2.846, 1.32, 17.87], [9.302, 6.095, 20.296], [6.078, 4.071, 22.045], [8.672, 4.084, 21.929], [8.414, 2.992, 19.849], [3.331, 2.203, 19.842], [5.918, 5.432, 16.105], [9.974, 2.021, 14.68], [2.298, 3.518, 15.912], [1.556, 8.182, 14.752], [5.309, 5.71, 13.286], [2.826, 9.835, 16.796], [6.565, 5.204, 19.875], [7.09, 3.519, 17.668], [3.814, 7.041, 15.174], [8.851, 9.038, 20.08], [2.031, 8.312, 16.583], [3.306, 7.556, 21.864], [4.604, 5.561, 14.816]]}, "run_times": ["melt and quench of 2 cells with the learned potential PET-MAD, 64 runs (174 atoms): 3,781 to 7,024 s each on 4 vCPUs (AMD EPYC, Intel Xeon).", "r²SCAN relaxation, 128 runs (174 atoms): 132 to 1,080 s each on 16 vCPUs (AMD EPYC, Intel Xeon).", "HSE06 single point, 3 runs (174 atoms): 662 to 1,084 s each on 16 vCPUs (AMD EPYC, Intel Xeon)."]}